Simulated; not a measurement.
{"formula": "Sc4PtCu3", "space_group": "R-3m", "property": "relaxed structure and formation energy", "method": {"name": "r²SCAN", "program": "dft", "known_error": "On alloys and other crystals with few anions or none in our tests, it missed measured formation enthalpies by 0.05 eV per atom and volumes by 1.5% on average. Its competing phases and elements may have used any of our builds. Put on one zero, their energies agreed within 0.13 meV per atom in nine of ten, but about one magnetic run in fifty ended in another state."}, "notes": ["A learned potential took the relaxation's first steps, and DFT finished it. No distortion of lower symmetry was looked for, except any that an order of spins or orbitals brings, so the crystal may be unstable against one.", "The values with spin–orbit coupling rest on a further run, with no atom moved. All the others leave it out.", "The hull is built from a list of measured and predicted phases of these elements, in the same method. Most of those were relaxed by a learned potential and then loosely by DFT, which in a few left the potential's cell as it was.", "In our tests the cohesive energies of 22 transition metals missed by 0.4 eV per atom on average, and a compound carries its elements' errors in proportion.", "The states at the Fermi level are averaged over about 0.1 eV.", "A label such as Sc1 counts that element's sites, in the structure's order.", "The formation energy is relative to hcp Sc (ferromagnetic in r²SCAN, unlike the real metal; the moments lower that metal by about 40 meV per Sc atom), fcc Pt and fcc Cu."], "caution": "Some of these results are doubtful; see the notes after them.", "values": {"formation_energy_eV_per_atom": -0.56, "energy_above_hull_meV_per_atom": 0, "cohesive_energy_eV_per_atom": 4.74, "band_gap_eV": 0.0, "states_at_fermi_level_per_eV_per_atom": 0.62, "unenhanced_sommerfeld_coefficient_mJ_per_K2_per_mol_of_atoms": 1.46, "density_g_per_cm3": 6.86, "volume_Å3_per_atom": 17.12, "magnetic_order": "none", "formation_energy_with_spin_orbit_eV_per_atom": -0.559, "band_gap_with_spin_orbit_eV": 0.0, "states_at_fermi_level_with_spin_orbit_per_eV_per_atom": 0.62, "dimensions_of_bonding": 3, "is_polar": false, "nearest_neighbours_Å": {"Sc–Cu": 2.77, "Sc–Pt": 2.81}, "neighbours": {"Sc1": "7 Cu (1 at 2.77, 3 at 2.80 and 3 at 2.81 Å), 1 Pt at 2.82 Å and 6 Sc (3 at 3.24 and 3 at 3.25 Å)", "Sc2": "5 Cu (1 at 2.81, 3 at 2.82 and 1 at 2.87 Å), 3 Pt at 2.81 Å and 6 Sc (3 at 3.25 and 3 at 3.26 Å)", "Pt": "8 Sc (6 at 2.81 and 2 at 2.82 Å) and 6 Cu at 3.27 Å", "Cu1": "8 Sc at 2.81 Å and 6 Cu at 3.22 Å", "Cu2": "8 Sc at 2.77 to 2.87 Å, 3 Cu at 3.22 Å and 3 Pt at 3.27 Å"}, "lowest_mixture_of_other_formulas": [{"formula": "Sc3PtCu2", "space_group": "P-3m1", "share_of_atoms": 0.5, "formation_energy_eV_per_atom": -0.653, "structure_is_from": "Alexandria"}, {"formula": "Sc6PtCu5", "space_group": "Cmmm", "share_of_atoms": 0.5, "formation_energy_eV_per_atom": -0.463, "structure_is_from": "Alexandria"}], "energy_above_that_mixture_meV_per_atom": -2}, "structure": {"cell": {"a": 4.587, "c": 22.551}, "sites": [["Sc", "6c", 0, 0, 0.1252], ["Sc", "6c", 0, 0, 0.3753], ["Pt", "3a", 0, 0, 0], ["Cu", "3b", 0, 0, 0.5], ["Cu", "6c", 0, 0, 0.2481]], "relaxed_in": "r²SCAN", "before_relaxation": {"source": "a guess, made by putting other elements into another crystal's structure, and relaxing or resizing it with learned potentials", "space_group": "R-3m", "cell": {"a": 4.592, "c": 22.541}, "sites": [["Sc", "6c", 0, 0, 0.1249], ["Sc", "6c", 0, 0, 0.375], ["Pt", "3a", 0, 0, 0], ["Cu", "3b", 0, 0, 0.5], ["Cu", "6c", 0, 0, 0.2485]]}}, "notes_on_the_results": {"notes": ["Learned potentials relaxed some other structures of this formula and put them higher, and DFT didn't calculate them, so one may still be lower. The nearest is in space group P4/mmm, and is estimated to lie about 5 meV per atom higher.", "The relaxed crystal is itself among the listed phases, one built by analogy with a form of Sc₄Ni₃Pt.", "No lower state came from starting with parallel or opposed spins."]}, "run_times": {"relaxation_and_ground_state": ["The learned potential PET-MAD, first guess at the structure, which DFT may not use (8 atoms): 13 s on 4 vCPUs (AMD EPYC).", "r²SCAN single point, 11 runs: from 7 s (8 atoms, 256 k-points, light settings) to 29 s (16 atoms, 128 k-points, spin-polarised, light settings) on 4 vCPUs (AMD EPYC), summing to 3.0 min.", "r²SCAN relaxation (8 atoms, 256 k-points, 5 steps): 14 s on 4 vCPUs (AMD EPYC).", "r²SCAN single point with band energies (8 atoms, 392 k-points, bands at 154 k-points): 21 s on 4 vCPUs (AMD EPYC).", "r²SCAN single point with density of states (8 atoms, 196 k-points, 1,568-point k-mesh for the density of states): 16 s on 4 vCPUs (AMD EPYC).", "r²SCAN+SOC single point with density of states (8 atoms, 196 k-points, 1,568-point k-mesh for the density of states): 21 s on 16 vCPUs (AMD EPYC).", "Together these used 22 vCPU-minutes."]}}